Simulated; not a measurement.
{"film": "Ir", "face": "Ir(111)", "precursor": "Ir(Me-amd)(CO)2", "co_reactants": ["HCHO"], "abbreviations": {"HMe-amd": "N,N'-dimethylacetamidine, C4H10N2", "Me-amd": "N,N'-dimethylacetamidinate, C4H9N2"}, "about": "A calculated cycle of thermal atomic layer deposition (ALD), in growth on one face of the film itself, so it says nothing of nucleation on another material. Its values are calculated, and use a measurement only where they say so. The precursor and the process may never have been tried, and volatility wasn't calculated. * marks an adsorbed species, (g) a gas and (s) a solid. Formulas show which atoms are joined, and no multiple bonds.", "caveat": "In rev-vdW-DF2's tests of this slab with Cl, CO and an adatom, a finer k-mesh than the energies' moved an energy of adsorption by up to 0.02 eV (1.0%), a wider cell (where the site was the same) by 0.05 eV (2.3%), and more held layers by 0.06 eV (2.9%), where the percentages are of those energies' mean size.", "series": ["Thermal ALD on Ir(111) with HCHO, in which the metal's precursor changes", "Thermal ALD on Ir(111) from Ir(Me-amd)(CO)2, in which the co-reactant changes", "Thermal ALD from Ir(Me-amd)(CO)2 and HCHO, in which the film or its face changes"], "conditions": "Ir(Me-amd)(CO)2 at 10 Pa for 2 s, then HCHO at 100 Pa for 10 s, each followed by 5 s in vacuum.", "method": {"slab": "The slab was cut from the crystal at rev-vdW-DF2's lattice (a = 3.859 Å), and is 11.1 Å thick, with its lowest 67% of atoms held.", "dft": "Plane-wave PAW DFT in our DFT code. Each adsorbed fragment and each step was calculated alone on a slab about 11 to 14 Å wide. Learned potentials proposed poses and paths, and rev-vdW-DF2 gave the structures and the adsorbates' harmonic vibrations. r²SCAN+rVV10, optB88-vdW and RPBE are single points on those. optB88-vdW is close kin to rev-vdW-DF2, so their agreement shows little. RPBE has no dispersion, and can leave a molecule unbound on those structures, which acts as a false barrier to its landing, so its kinetics means little for bulky precursors.", "network": "The steps were listed by rule: the loss of each ligand, the scissions of small fragments, chosen transfers of H and of ligands, and the ways to volatile products. A step outside that list may be faster. A metal complex or silane that any of our cycles doses is taken only in the pose in which it lands, even where a step makes it on the face. Some have a form that is lower by 0.2 to about 2 eV, so such a step can be far too slow. A larger ligand breaks down only by the one or two routes that a rough search with the learned potential PET-MAD found easiest, and takes H in one order. That choice matters: for one Ru precursor, adding other cycles' carbon fragments cut the growth 7 to 600 times, and the precursor's own deposition thousands of times.", "rates": "Harmonic transition-state theory, on the adsorbates' own modes less a saddle's lowest, with those under 50 cm⁻¹ raised to that, and ideal gases with their full entropy. There's no tunnelling, and equivalent paths count once. Diffusion and a molecule's landing in its adsorbed state are assumed to have no barrier. An atom joins or leaves a solid, with no barrier, as a bare adatom. On a flat face a lone one usually lies well above the solid, so the last ligand may leave more easily at a real step or island. A metal atom can also do so with one of the face's O, as at a kink, and in a further run with one halogen. Either can give etching, which may or may not be real. Where DFT's layers of a compound film's own elements, or of Al or Zn, gather into islands, atoms also pass straight between those and the solids, which can speed etching as well as growth, though a step's values are a lone adatom's. Other atoms first have to leave theirs.", "simulation": "Our own mean-field rate equations, with 15 sites a nm² and nothing fitted to measurements, ran from the clean face for up to 100 cycles. Residues can go on building up for thousands, so even a growth that isn't marked as still changing may later fall, or stop. By-products never return, one with a metal, Si or B but no C or H leaves no faster than its vapour pressure in that functional allows (where it isn't also a reactant, and the calculated solids and 100 Pa of O2 can make it up; RPBE's is often many powers of ten above the others', and can give false etching), and the face keeps its structure. In a cycle, residues stay on top and block the face, and a solid that their chemical potentials favour is only noted. The precursor was also run by itself, on the steps that all its cycles on this face share, and once more with its metal's carbides, nitrides, oxides and phosphides free to grow and one atomic layer of the film within reach. Any carbon of its own can also become graphite, with no barrier, in a third such run, and in no other. In those three its own O, and its N except on a nitride, are crowded as its other fragments are. No other solid has a surface of its own, so the model can miss the growth of an oxide that ends a real window. The cycles ended sooner only where they repeated exactly, or were very slow to integrate. Any others are marked as still changing if their deposit varied by over 5% plus 0.005 atoms a nm² in the last 30, unless they swing. A swing's mean can depend on the time steps. Bare foreign adatoms that are under 1e-20 a site name no solid, unless the face also holds islands of them, or bare carbon chains.", "crowding": "A fragment's binding weakens as in DFT's layers of it, or of one with the same two or more atoms other than H, and steeply beyond the densest, which a small cell can make too sharp for a large ligand. Any other, and NH3, is raised by the layer's spreading pressure times its van der Waals footprint, and if it's volatile by at most its binding. Any attraction in DFT's layers is left out, unless single atoms gather into islands. A gas with a calculated vapour pressure counts as volatile above 1e-4 Pa, a sharp switch that can itself start or stop the growth. Only this cycle's own layers lend their curves, so another cycle on this face may crowd the same fragment differently. A molecule that may lie on top of the layer takes almost no room, so one that evaporates slowly can pile up past a layer. A metal complex's saddle is raised as its reactants are, and any other by the mean of its two sides. There are no hydrogen bonds between unlike species, so NH3 and H2O are hindered too much. In 5678 of our rev-vdW-DF2 calculations of a fragment or a saddle in a layer of another, made after this rule was chosen, the mean rise was 0.52 eV, and 0.80 eV by this rule, whose mean error was 0.50 eV (77% of the rises' mean size). 40% of those layers were of O, CO, Cl or F, and 75% on pure metals. A full layer can jam, since a step's products need their whole size in it, which can give a false lack of growth. Growth can be very sensitive to those sizes: making one residue 7% smaller cut one cycle's a hundredfold, and giving fragments that differ only in H their own sizes, in place of one, moved some onsets by over 200 K, in several functionals alike. The model also assumes that H crowds only H, that bare metal atoms crowd only each other, that a co-reactant's own O, N, halogen, Si, B, Al or Zn species crowd only each other (but for O beside a halide or oxide precursor), and that all the rest crowd each other. In DFT's layers those groups do crowd each other. The assumption stands in for a real layer's defects and for reactions on top of it, so the groups' amounts can add up to more than a real face holds. One further run has a single group. Where a layer was calculated in two cells, and its lone fragment binds more strongly in the wider one than in the narrower, that gain is left out, as is any smaller repulsion."}, "checks_against_measurements": ["This model missed our pass mark against published processes (70% of each outcome right, and temperatures within 50 K, better than guessing their median and 75% in order). So did an earlier version, whose cases guided its changes. It ran at its own doses, on flat faces, and is fitted to no case, but wasn't built blind to any. Growth counted, self-limited or not, at any temperature that the paper tried, unless one foreign solid stayed favoured. The figures are rev-vdW-DF2's. Its new cases are too few for a pass. Of 6 processes that grew the metal, it grew it in 3, but all of those are just old cases with one more dose. In 6 that grew an oxide or a nitride, it grew no metal, but nothing else either. For 7 precursors, its temperatures of decomposition were a mean 219 K from the published ones (42% of the absolute temperature; +162 K with its sign), or 120 K (23%; +40 K) if their carbon can become graphite, against 85 K for guessing their median. Many of the published ones are only upper bounds, and one is disputed. On the old cases, which are no test of the changes, it grew the metal in 19 of the 24 that did (RPBE in 4, and rev-vdW-DF2 in 2 if every adsorbate crowds every other), and wrongly in 3 of the 11 that didn't. It was off by 78 K (16%; +58 K) in 18 lowest reported temperatures of growth, against 47 K for guessing, and by 267 K (50%; +255 K) in 8 of decomposition, or 126 K (24%; +37 K) with graphite, against 86 K. Temperatures outside 50 to 650 °C count as those ends, and without graphite 9 of the 15 precursors didn't decompose below 650 °C. Most of the processes that grew the metal burn the ligands of Ru, Rh or Ir, and none confirms the model's growth from a chloride, or of a silicide or an aluminide.", "Against the tabulated enthalpies of 26 whole reactions of 12 precursors (halides, carbonyls and RuO₄), for each molecule of precursor, the mean absolute error was 1.57 eV (47% of the mean size) in rev-vdW-DF2, 1.59 (47%) in r²SCAN+rVV10, 1.94 (57%) in optB88-vdW and 1.76 (52%) in RPBE. Every one was too far uphill in every method, so the methods' spread doesn't show this error. VASP repeated three of them in all but RPBE, and was a further 0.05 to 0.36 eV uphill (2% to 13% of the error). In rev-vdW-DF2, 93 differences between them of over 0.3 eV (5.1 on average) were 15% off, and 95% had the right sign. So rev-vdW-DF2 missed our pass mark (0.5 eV and 15%). For 3 that burn two precursors' ligands, the mean absolute error was 5.53 eV (8.9% of the mean size) in rev-vdW-DF2, 4.46 (7.1%) in r²SCAN+rVV10, 5.67 (9.1%) in optB88-vdW and 4.88 (7.8%) in RPBE. So rev-vdW-DF2 missed our pass mark (the same).", "Against 15 barriers of small molecules on Ru, Rh, Ir and NiAl, derived from measurements (three are those of functionals that match molecular beams, one of them RPBE), the mean absolute error was 0.41 eV (46% of the mean size) in rev-vdW-DF2, 0.50 (55%) in r²SCAN+rVV10, 0.35 (39%) in optB88-vdW and 0.16 (18%) in RPBE. On average rev-vdW-DF2 put the 7 from the gas 0.56 eV (77%) too low, the 5 splittings on the surface 0.29 eV (31%) too low and the 3 recombinations 0.28 eV (22%) too high. In rev-vdW-DF2, 29 differences between them of over 0.2 eV (0.87 on average) were 58% off, and 86% had the right sign. So rev-vdW-DF2 missed our pass mark (0.2 eV and 25%, with differences under 50% off and 85% right in sign). RPBE met it. Trends between faces are barely tested. No measured case had a halogen, a precursor or a large ligand, or was on Mo or a silicide.", "Against 9 binding energies of H, O and small molecules on Ru, Rh and Ir, derived from measurements, the mean absolute error was 0.33 eV (29% of the mean size) in rev-vdW-DF2, 0.49 (43%) in r²SCAN+rVV10, 0.33 (29%) in optB88-vdW and 0.29 (25%) in RPBE. In rev-vdW-DF2, all of them were too strong. RPBE's error is mostly that of NH₃ and two alkanes, which it binds too weakly or not at all. In rev-vdW-DF2, 7 differences between them of over 0.2 eV (0.61 on average) were 25% off, and 100% had the right sign. So rev-vdW-DF2 missed our pass mark (0.2 eV and 25%, with differences under 50% off and 85% right in sign). Trends between faces are barely tested. No measured case had a halogen, a precursor or a large ligand, or was on Mo or a compound."], "this_network": {"fragments": 83, "steps": {"with a saddle": 130, "with an estimated top": 1}, "layers": 17}, "how_steps_are_given": "Each functional's list is the reaction energy and the barrier (electronic, in eV), and log10 of the rate constant per second at 200, 300 and 400 °C. All are for the bare face, and count from reactants that lie apart, so crowding changes them. A rate is the constant times each reactant's coverage, and a landing's is for one site at its dose's pressure. The bonds and the prefactor are rev-vdW-DF2's, and the prefactor goes with the electronic barrier at 300 °C. The lists of fastest steps rank only scissions, chosen transfers and desorption, and not additions or most other reverse steps, which may be faster.", "cycle": {"simulation": "rev-vdW-DF2's at 275 °C", "outcome": "self-limited growth, with solid C favoured", "its last cycle's balance for each Ir atom, to two figures, without traces but with side reactions, which an endless supply of gas can make huge": "Ir(Me-amd)(CO)2(g) + 7100 HCHO(g) → Ir(s) + 0.58 CH3NC(CH3)NCH2(g) + 0.42 CH3CN(g) + 0.18 C2H4(g) + 0.053 CH2NH(g) + 0.37 HCN(g) + 7100 CO(g) + 7100 H2(g)", "doubt": "For its gases to leave at 275 °C, the model's crowding has to weaken their binding: CH3NC(CH3)NCH2's by at least 1.0 eV. On a real face they may stay, or react in another way.", "route": "One closed route along that cycle's net flows, for one unit of Ir. Others run beside it, so its net reaction needn't be the balance. On balance this route takes up no HCHO.", "net": {"reaction": "Ir(Me-amd)(CO)2(g) → Ir(s) + CH3NC(CH3)NCH2(g) + 2 CO(g) + 1/2 H2(g)", "electronic energy, and free energy at 200, 300 and 400 °C with each gas at 1 bar, in eV": {"rev-vdW-DF2": [2.55, 0.64, 0.3, -0.04], "r²SCAN+rVV10": [2.72, 0.8, 0.46, 0.12], "optB88-vdW": [2.55, 0.63, 0.29, -0.05], "RPBE": [2.53, 0.61, 0.27, -0.07]}, "agreement": "The functionals agree on the sign at 300 °C, where they differ by up to 0.19 eV, or 58% of its mean size.", "by_other_methods": {"about": "Enthalpy at 298 K, partly from measurement. The gases and the solid's free atoms are in each method, in Gaussians, with rev-vdW-DF2's vibrations. The atoms condense by their elements' measured enthalpies of sublimation (CRC Handbook, 2000), and a compound forms from its elements in rev-vdW-DF2. It has no spin–orbit coupling, whose lowering of a heavy atom would put deposition further downhill. No rate or simulation uses it. Against the tabulated enthalpies of 12 reductions of gaseous halides and oxides by H₂, the mean absolute error was 0.46 eV (20% of the mean size) in ωB97M-V, 0.55 (23%) in ωB97M(2) and 0.35 (15%) in CCSD(T). So ωB97M-V missed our pass mark (0.5 eV and 15%). On the 26 reactions by which the slabs' methods were checked, the mean absolute error was 0.72 eV (21% of the mean size) in ωB97M-V, 0.85 (25%) in ωB97M(2) and 0.32 (9.4%) in CCSD(T). On the 3 that burn ligands, the mean absolute error was 1.68 eV (2.7% of the mean size) in ωB97M-V, 1.68 (2.7%) in ωB97M(2) and 0.32 (2.1%) in CCSD(T) (on the 1 that gave a value). No scored case had Rh or Ir.", "enthalpy_at_25_°C_eV": {"CCSD(T)": 2.01, "ωB97M-V": 1.7, "ωB97M(2)": 2.52}}}, "doses": [{"dose": "Ir(Me-amd)(CO)2", "sum": "Ir(Me-amd)(CO)2(g) → Ir(s) + CH3NC(CH3)NCH2(g) + 2 CO(g) + 1/2 H2(g)", "steps": [{"step": "Ir(Me-amd)(CO)2(g) → Ir(Me-amd)(CO)2*", "rev-vdW-DF2": [-3.39, 0.0, 3.6, 3.6, 3.6], "r²SCAN+rVV10": [-3.96, 0.0, 3.6, 3.6, 3.6], "optB88-vdW": [-3.36, 0.0, 3.6, 3.6, 3.6], "RPBE": [-1.46, 0.0, 3.6, 3.6, 3.6]}, {"step": "Ir(Me-amd)(CO)2* → Ir(Me-amd)(CO)* + CO*", "rev-vdW-DF2": [-0.36, 0.07, 8.9, 9.0, 9.0], "r²SCAN+rVV10": [-0.52, 0.0, 10.0, 9.9, 9.8], "optB88-vdW": [-0.37, 0.14, 8.1, 8.3, 8.4], "RPBE": [0.11, 0.82, 0.9, 2.3, 3.4], "bonds_at_the_saddle": "Ir–C 2.39 Å", "log10_prefactor": 9.5}, {"step": "Ir(Me-amd)(CO)* → Ir(Me-amd)* + CO*", "rev-vdW-DF2": [0.04, 0.57, 8.9, 9.9, 10.7], "r²SCAN+rVV10": [0.1, 0.67, 7.8, 9.1, 10.0], "optB88-vdW": [0.02, 0.54, 9.3, 10.3, 11.0], "RPBE": [-0.7, 0.0, 13.0, 13.1, 13.1], "bonds_at_the_saddle": "Ir–C 2.47 Å", "log10_prefactor": 15.0}, {"step": "Ir(Me-amd)* → Ir* + Me-amd*", "rev-vdW-DF2": [0.26, 0.58, 4.8, 5.9, 6.6], "r²SCAN+rVV10": [0.22, 0.55, 5.0, 6.0, 6.8], "optB88-vdW": [0.27, 0.55, 5.0, 6.0, 6.8], "RPBE": [0.82, 1.25, -2.4, -0.1, 1.6], "bonds_at_the_saddle": "Ir–N 2.60 Å", "log10_prefactor": 10.9}, {"step": "Me-amd* → CH3NC(CH3)NCH2* + H*", "rev-vdW-DF2": [-0.35, 0.68, 7.0, 8.0, 8.8], "r²SCAN+rVV10": [-0.44, 0.63, 7.5, 8.5, 9.2], "optB88-vdW": [-0.25, 0.82, 5.5, 6.8, 7.7], "RPBE": [-0.11, 0.92, 4.4, 5.9, 7.0], "bonds_at_the_saddle": "C–H 1.41 Å", "log10_prefactor": 14.0}, {"step": "CH3NC(CH3)NCH2* → CH3NC(CH3)NCH2(g)", "rev-vdW-DF2": [3.32, 3.32, -14.9, -9.0, -4.8], "r²SCAN+rVV10": [3.77, 3.77, -19.8, -13.0, -8.2], "optB88-vdW": [3.23, 3.23, -13.9, -8.1, -4.1], "RPBE": [1.62, 1.62, 3.2, 6.0, 8.0], "log10_prefactor": 20.2}, {"step": "CO* → CO(g)", "times": "2", "rev-vdW-DF2": [2.18, 2.18, -6.5, -2.7, 0.0], "r²SCAN+rVV10": [2.43, 2.43, -9.2, -4.8, -1.8], "optB88-vdW": [2.13, 2.13, -6.0, -2.3, 0.4], "RPBE": [1.8, 1.8, -2.5, 0.7, 2.9], "log10_prefactor": 16.5}, {"step": "2 H* → H2*", "times": "1/2", "rev-vdW-DF2": [0.96, 1.01, 4.0, 6.0, 7.3], "r²SCAN+rVV10": [1.18, 1.19, 2.2, 4.4, 6.0], "optB88-vdW": [0.88, 0.95, 4.7, 6.5, 7.8], "RPBE": [0.77, 0.93, 4.9, 6.7, 7.9], "bonds_at_the_saddle": "H–H 0.76 Å", "log10_prefactor": 14.9}, {"step": "H2* → H2(g)", "times": "1/2", "rev-vdW-DF2": [0.05, 0.05, 11.1, 11.0, 11.0], "r²SCAN+rVV10": [0.06, 0.06, 11.0, 10.9, 10.9], "optB88-vdW": [0.06, 0.06, 11.0, 10.9, 10.9], "RPBE": [-0.02, 0.0, 11.8, 11.6, 11.5], "log10_prefactor": 11.4}, {"step": "Ir* → Ir(s)", "reaction_energy_eV": {"rev-vdW-DF2": -1.83, "r²SCAN+rVV10": -1.93, "optB88-vdW": -1.73, "RPBE": -1.72}}]}]}, "competing_reactions": {"fastest_steps_of_each_reactant_and_ligand": {"Ir(Me-amd)(CO)2*": [{"step": "Ir(Me-amd)(CO)2* → Ir(Me-amd)(CO)* + CO*", "values": "as above"}, {"step": "Ir(Me-amd)(CO)2* → Ir(CO)2* + Me-amd*", "note": "Its top is the highest of several saddles.", "rev-vdW-DF2": [-0.12, 0.31, 7.0, 7.6, 8.0], "r²SCAN+rVV10": [-0.17, 0.24, 7.7, 8.2, 8.5], "optB88-vdW": [-0.16, 0.33, 6.8, 7.4, 7.9], "RPBE": [-0.07, 0.81, 1.7, 3.2, 4.3], "bonds_at_the_saddle": "Ir–N 2.21 Å", "log10_prefactor": 10.3}, {"step": "Ir(Me-amd)(CO)2* → Ir(CH3NC(CH3)NCH2)(CO)2* + H*", "rev-vdW-DF2": [-0.35, 0.47, 6.1, 6.7, 7.1], "r²SCAN+rVV10": [-0.49, 0.4, 6.9, 7.3, 7.6], "optB88-vdW": [-0.21, 0.52, 5.6, 6.3, 6.8], "RPBE": [0.4, 1.27, -2.5, -0.4, 1.1], "bonds_at_the_saddle": "C–H 1.64 Å", "log10_prefactor": 10.8}, {"step": "Ir(Me-amd)(CO)2* → Ir(Me-amd)(CO)2(g)", "rev-vdW-DF2": [3.39, 3.39, -16.7, -10.5, -6.2], "r²SCAN+rVV10": [3.96, 3.96, -22.7, -15.5, -10.4], "optB88-vdW": [3.36, 3.36, -16.3, -10.2, -6.0], "RPBE": [1.46, 1.46, 3.9, 6.5, 8.3], "log10_prefactor": 19.3}], "HCHO*": [{"step": "HCHO* → HCO* + H*", "rev-vdW-DF2": [-0.62, 0.18, 11.6, 11.8, 12.0], "r²SCAN+rVV10": [-0.71, 0.21, 11.3, 11.6, 11.8], "optB88-vdW": [-0.61, 0.2, 11.4, 11.7, 11.9], "RPBE": [-0.69, 0.14, 12.0, 12.2, 12.3], "bonds_at_the_saddle": "C–H 1.15 Å", "log10_prefactor": 13.5}, {"step": "HCHO* → HCHO(g)", "rev-vdW-DF2": [1.08, 1.08, 7.0, 8.8, 10.0], "r²SCAN+rVV10": [1.33, 1.33, 4.3, 6.6, 8.1], "optB88-vdW": [1.03, 1.03, 7.5, 9.2, 10.4], "RPBE": [0.27, 0.27, 13.0, 13.1, 13.1], "log10_prefactor": 18.3}, {"step": "HCHO* → CH2* + O*", "rev-vdW-DF2": [-0.17, 0.98, 3.4, 5.2, 6.4], "r²SCAN+rVV10": [-0.21, 1.03, 2.9, 4.8, 6.1], "optB88-vdW": [-0.15, 0.95, 3.8, 5.5, 6.6], "RPBE": [-0.14, 0.98, 3.5, 5.2, 6.4], "bonds_at_the_saddle": "C–O 2.16 Å", "log10_prefactor": 13.8}], "Me-amd*": [{"step": "Me-amd* → CH3NC(CH3)NCH2* + H*", "values": "as above"}], "CO*": [{"step": "CO* → CO(g)", "values": "as above"}, {"step": "CO* → C* + O*", "rev-vdW-DF2": [1.25, 3.12, -20.5, -14.8, -10.8], "r²SCAN+rVV10": [1.18, 3.24, -21.8, -15.9, -11.8], "optB88-vdW": [1.36, 3.23, -21.7, -15.8, -11.7], "RPBE": [1.66, 3.49, -24.5, -18.1, -13.6], "bonds_at_the_saddle": "C–O 1.82 Å", "log10_prefactor": 12.6}]}, "the_precursor_alone": {"about": "One dose and purge of the precursor on the clean face at 400 °C, in rev-vdW-DF2's simulation.", "gases_given_off_less_taken_up_per_nm2": {"CO(g)": 350, "Ir(Me-amd)(CO)2(g)": -180, "H2(g)": 150, "CH3NC(CH3)NCH2(g)": 140, "HCN(g)": 39, "CH3CN(g)": 38, "C2H2(g)": 16}, "left_on_each_nm2": {"C*": 3.0, "CH*": 1.3, "C2*": 1.0, "CHC*": 0.31}, "one_of_its_routes": "Ir(Me-amd)(CO)2(g) → Ir(s) + CH3NC(CH3)NCH2(g) + 2 CO(g) + 1/2 H2(g)", "steps": [{"step": "Ir(Me-amd)(CO)2(g) → Ir(Me-amd)(CO)2*", "values": "as above"}, {"step": "Ir(Me-amd)(CO)2* → Ir(Me-amd)(CO)* + CO*", "values": "as above"}, {"step": "Ir(Me-amd)(CO)* → Ir(Me-amd)* + CO*", "values": "as above"}, {"step": "Ir(Me-amd)* → Ir* + Me-amd*", "values": "as above"}, {"step": "Me-amd* → CH3NC(CH3)NCH2* + H*", "values": "as above"}, {"step": "CH3NC(CH3)NCH2* → CH3NC(CH3)NCH2(g)", "values": "as above"}, {"step": "CO* → CO(g)", "times": "2", "values": "as above"}, {"step": "2 H* → H2*", "times": "1/2", "values": "as above"}, {"step": "H2* → H2(g)", "times": "1/2", "values": "as above"}, {"step": "Ir* → Ir(s)", "values": "as above"}]}, "by_thermodynamics": {"about": "Each reactant's most favourable overall reaction by itself or with the film, whatever its rate, among the calculated solids and this network's gases, by rev-vdW-DF2's free energy at 300 °C.", "Ir(Me-amd)(CO)2": {"reaction": "Ir(Me-amd)(CO)2(g) → Ir(s) + 11/4 C(s) + CO2(g) + N2(g) + 9/4 CH4(g)", "electronic energy, and free energy at 200, 300 and 400 °C with each gas at 1 bar, in eV": {"rev-vdW-DF2": [-2.71, -4.66, -5.02, -5.37], "r²SCAN+rVV10": [-2.84, -4.79, -5.15, -5.5], "optB88-vdW": [-2.67, -4.62, -4.98, -5.33], "RPBE": [-2.54, -4.49, -4.85, -5.2]}, "agreement": "The functionals agree on the sign at 300 °C, where they differ by up to 0.30 eV, or 6% of its mean size."}, "HCHO": {"reaction": "HCHO(g) → 1/2 CO2(g) + 1/2 CH4(g)", "electronic energy, and free energy at 200, 300 and 400 °C with each gas at 1 bar, in eV": {"rev-vdW-DF2": [-1.35, -1.21, -1.19, -1.17], "r²SCAN+rVV10": [-1.45, -1.31, -1.29, -1.28], "optB88-vdW": [-1.33, -1.19, -1.17, -1.15], "RPBE": [-1.36, -1.22, -1.21, -1.19]}, "agreement": "The functionals agree on the sign at 300 °C, where they differ by up to 0.12 eV, or 10% of its mean size."}}, "decomposition_in_the_gas": {"method": "Single points in Gaussian bases in our DFT code, on PBE0-D3(BJ) structures, for the single steps that a search with the learned potential OrbMol-v2 found likeliest. Saddles have transition-state theory's rates, and bonds that break without one a ceiling, from rejoining at every collision. The rates are for 10 Pa of the vapour in 100 Pa of N2, and are forward ones alone, so less is lost where the products rejoin. Surfaces, chains and routes of several steps aren't counted, and can be far faster. Against 5 measured rates of silanes' and aluminium alkyls' eliminations at high pressure, the rates were off by a mean factor of 18.1 in ωB97M-V, 19.8 in PBE0-D3(BJ) and 86.0 in r²SCAN-D4. As free-energy barriers, in ωB97M-V, 8 differences between them of over 0.2 eV (0.68 on average) were 29% off, and 100% had the right sign. So ωB97M-V missed our pass mark (tenfold, with differences under 50% off and 85% right in sign). No transition metal's rate was checked, nor the slowing at low pressure. These rates aren't in the simulation.", "Ir(Me-amd)(CO)2": {"fastest_at_400_°C": "Ir(Me-amd)(CO)2 → Ir(Me-amd)(CO) + CO", "log10 of a ceiling on the calculated channels' forward rate per second at 200, 300 and 400 °C": {"ωB97M-V": [-10.6, -5.5, -1.9], "PBE0-D3(BJ)": [-13.8, -8.2, -4.2], "r²SCAN-D4": [-14.9, -9.1, -5.0], "ωB97M(2)": [-12.5, -7.1, -3.3], "CCSD(T)": [-11.4, -6.2, -2.5]}}, "HCHO": {"fastest_at_400_°C": "HCHO → CO + H2", "log10 of the calculated channels' forward rate per second at 200, 300 and 400 °C": {"ωB97M-V": [-27.2, -20.6, -16.0], "PBE0-D3(BJ)": [-26.6, -20.1, -15.5], "r²SCAN-D4": [-25.1, -18.9, -14.5], "ωB97M(2)": [-28.1, -21.3, -16.5], "CCSD(T)": [-27.1, -20.5, -15.9]}}}}, "simulated_growth": {"about": "Simulated every 25 °C. Growth is the metal's atoms a nm² in the last cycle, and counts from 0.15. It's unlimited, as in chemical vapour deposition, if it's over 30 or if a dose of the precursor by itself still deposits over a quarter as much after 200 to 1,900 s of it, on the shared steps, which lack any traps or routes that this cycle's add. That deposit may then still be changing, by tenfold or more. What one reactant deposits otherwise is named at about that share, and etching is a net loss of the metal. Such rates assume an endless supply of gas. Self-limited growth needn't be saturated, since the cycle may clear the residues that stop a reactant by itself. A window is where growth is self-limited, the metal's share of the deposit is within 9 at.% of the film's, the precursor doesn't go on depositing with its residues, and no foreign solid is named. One is named only if it's favoured at the end of every dose (in unlimited growth, of the precursor's), among the elements and the incomplete set of compounds, nearly all binary, that were calculated. The face also has to hold over one atom a nm² of each of its foreign elements, even if only in whole ligands, so a solid may be favoured within a window too. Of several, the one that gains most for each of its atoms is named, though another may be more stable. Wherever growth passed those tests as self-limited, up to five cycles were also run with the precursor's dose 100 times as long, and likewise with that of any co-reactant with Al or Zn. The precursor's part of a deposit is its metal, and that co-reactant's is all the rest. Unless that part was then under 4.5 atoms a nm², or under 7.5 times the usual growth, whole runs followed with the dose 10 and 100 times as long, and one that swings gives its mean. A rise from one length to the next is steep if each usual dose's length adds over 0.15 atoms a nm², and over a quarter of the usual growth. Growth doesn't count as self-limited where that part passes 45 atoms a nm² (80 for the precursor on a metal, with a co-reactant of Si or B, or with one of Al or Zn where the precursor alone deposits under 0.15) with or after a steep rise, even if it then levels off. Where the hundredfold dose gave under 45, but over 13.5 and over 22.5 times the usual growth, a dose 1,000 times as long was run too, which counts only if its own rise is steep. All those runs start from the clean face, which a longer dose can poison sooner, so a rise can be missed. The amounts are given up to 400 °C, and not for the further runs. All four functionals put every checked deposition from a halide, a carbonyl or RuO4 too far uphill, by about half of its enthalpy's mean size, so a lack of growth, or etching, may be false even where they agree.", "doubt": "The precursor's carbon has no sink in the model's main runs, so any that stays shuts the face, and limits the growth by assumption. A lack of deposition by the precursor alone, or a window's upper end, is therefore no sign that it's stable. In the other limit, if its carbon can also become graphite with no barrier, which may be too easy, the precursor alone first goes on depositing at 175 °C in rev-vdW-DF2. Only bare C atoms and chains become graphite, so any other fragments can jam the face, and delay that by over 100 K. Growth counts as self-limited at 225 to 300 °C in rev-vdW-DF2; 250 to 325 °C in r²SCAN+rVV10, though it's unlimited at a lower temperature. Only thresholds tell the two apart, so it may still rise in step with the dose.", "rev-vdW-DF2": {"outcomes": {"50 °C": "no growth of Ir", "75 to 150 °C": "no growth of Ir, with solid C favoured", "175 to 200 °C": "unlimited growth, with solid C favoured", "225 to 300 °C": "self-limited growth, with solid C favoured", "325 to 650 °C": "unlimited growth, with solid C favoured"}, "°C": [100, 150, 200, 250, 300, 350, 400], "Ir in a cycle": [0.024, 0.059, 0.19, 1.9, 16, 39, 180], "Ir from the precursor alone, with no sink for its carbon": [0.025, 0.022, 0.056, 0.21, 2.4, 26, 170], "Ir from the precursor alone, if its residues can form solids, and its carbon graphite, with no barrier": [0.025, 0.026, 0.55, 5.0, 35, 300, 1600], "atoms a nm² in a cycle with longer doses of Ir(Me-amd)(CO)2": {"225 °C": {"times as long": [1, 10, 100], "Ir": [0.36, 1.8, 8.4]}, "250 °C": {"times as long": [1, 10, 100], "Ir": [1.9, 8.0, 26]}, "275 °C": {"times as long": [1, 10, 100], "Ir": [6.9, 21, 73]}, "300 °C": {"times as long": [1, 10, 100], "Ir": [16, 36, 210]}}, "still_changing_in_the_last_cycle": "100 and 200 °C", "earlier_cycles_that_did_grow_where_the_last_doesn't,_if_ten_or_more": {"125 °C": 10}, "C left in broken ligands by its first dose": [7.5, 12, 14, 8.9, 11, 11, 7.0], "at_150_°C_where_the_cycles_give_no_growth": {"left_on_each_nm2": {"CHNC(CH3)NC*": 3.3, "CHCNCH*": 0.15, "CNH2*": 0.15}, "most_limiting_step": "Ir(Me-amd)(CO)2* → Ir(CH3NC(CH3)NCH2)(CO)2* + H*, in the dose and purge of Ir(Me-amd)(CO)2. Its barrier on the bare face is 0.47 eV. Made ten times faster both ways, it raises the growth a few cycles later from 0.059 to 0.23, the most of 13 tried that pile up no residue. Over the last 20 of 200 more cycles the mean growth is 0.19 with that haste, and 0.061 without."}}, "r²SCAN+rVV10": {"outcomes": {"50 to 200 °C": "no growth of Ir, with solid C favoured", "225 °C": "unlimited growth, with solid C favoured", "250 to 325 °C": "self-limited growth, with solid C favoured", "350 to 650 °C": "unlimited growth, with solid C favoured"}, "°C": [100, 150, 200, 250, 300, 350, 400], "Ir in a cycle": [0, 0.013, 0.13, 0.71, 5.1, 12, 33], "Ir from the precursor alone, with no sink for its carbon": [0.0091, 0.0076, 0.072, 0.11, 0.45, 3.7, 28], "Ir from the precursor alone, if its residues can form solids, and its carbon graphite, with no barrier": [0.0091, 0.008, 0.12, 1.4, 6.5, 52, 450], "atoms a nm² in a cycle with longer doses of Ir(Me-amd)(CO)2": {"250 °C": {"times as long": [1, 10, 100], "Ir": [0.71, 2.3, 11]}, "275 °C": {"times as long": [1, 10, 100], "Ir": [2.7, 7.4, 25]}, "300 °C": {"times as long": [1, 10, 100], "Ir": [5.1, 12, 47]}, "325 °C": {"times as long": [1, 10, 100], "Ir": [9.1, 19, 110]}}, "C left in broken ligands by its first dose": [8.1, 9.5, 15, 13, 7.8, 12, 8.5], "at_200_°C_where_the_cycles_give_no_growth": {"left_on_each_nm2": {"CHNC(CH3)NC*": 2.5, "CHCNCH*": 1.3, "CH*": 0.095}, "most_limiting_step": "Ir(Me-amd)(CO)2* → Ir(CH3NC(CH3)NCH2)(CO)2* + H*, in the dose and purge of Ir(Me-amd)(CO)2. Its barrier on the bare face is 0.40 eV. Made ten times faster both ways, it raises the growth a few cycles later from 0.13 to 0.4, the most of 22 tried that pile up no residue. Over the last 20 of 200 more cycles the mean growth is 0.34 with that haste, and 0.1 without."}}, "optB88-vdW": {"outcomes": {"50 °C": "no growth of Ir", "75 to 150 °C": "no growth of Ir, with solid C favoured", "175 to 225 °C": "unlimited growth, with solid C favoured", "250 to 275 °C": "growth, with solid C favoured; the deposit rises steeply with a longer dose of Ir(Me-amd)(CO)2, to several layers", "300 to 650 °C": "unlimited growth, with solid C favoured"}, "°C": [100, 150, 200, 250, 300, 350, 400], "Ir in a cycle": [0.078, 0.12, 0.56, 5.8, 52, 140, 400], "Ir from the precursor alone, with no sink for its carbon": [0.03, 0.064, 0.26, 1.4, 19, 120, 400], "Ir from the precursor alone, if its residues can form solids, and its carbon graphite, with no barrier": [0.03, 0.079, 0.9, 8.7, 76, 370, 1100], "atoms a nm² in a cycle with longer doses of Ir(Me-amd)(CO)2": {"250 °C": {"times as long": [1, 10, 100], "Ir": [5.8, 24, 150]}, "275 °C": {"times as long": [1, 10, 100], "Ir": [23, 88, 570]}}, "still_changing_in_the_last_cycle": "100 to 125 and 200 °C", "earlier_cycles_that_did_grow_where_the_last_doesn't,_if_ten_or_more": {"100 °C": 20, "125 °C": 24, "150 °C": 16}, "C left in broken ligands by its first dose": [7.2, 12, 13, 9.6, 10, 10, 5.7], "at_150_°C_where_the_cycles_give_no_growth": {"left_on_each_nm2": {"CHNC(CH3)NC*": 3.2, "CHCNCH*": 0.13, "CNH2*": 0.076, "CNH*": 0.075}, "most_limiting_step": "Ir(Me-amd)(CO)2* → Ir(CH3NC(CH3)NCH2)(CO)2* + H*, in the dose and purge of Ir(Me-amd)(CO)2. Its barrier on the bare face is 0.52 eV. Made ten times faster both ways, it raises the growth a few cycles later from 0.12 to 0.48, the most of 10 tried that pile up no residue. Over the last 20 of 200 more cycles the mean growth is 0.36 with that haste, and 0.12 without."}}, "RPBE": {"outcomes": {"50 to 175 °C": "no growth of Ir, with solid C favoured", "200 to 275 °C": "unlimited growth, with solid C favoured", "300 to 625 °C": "no growth of Ir, with solid C favoured", "650 °C": "unlimited growth, with solid C favoured"}, "°C": [100, 150, 200, 250, 300, 350, 400], "Ir in a cycle": [0, 0, 0.19, 0.23, 0.13, 0.12, 0.13], "Ir from the precursor alone, with no sink for its carbon": [0, 0.019, 0.15, 0.12, 0.051, 0.049, 0.048], "Ir from the precursor alone, if its residues can form solids, and its carbon graphite, with no barrier": [0, 0.019, 0.22, 0.42, 1.0, 0.14, 0.14], "still_changing_in_the_last_cycle": "250 to 500 and 625 to 650 °C", "earlier_cycles_that_did_grow_where_the_last_doesn't,_if_ten_or_more": {"300 °C": 72, "325 °C": 65, "350 °C": 65, "375 °C": 66, "400 °C": 69}, "C left in broken ligands by its first dose": [0.17, 0.79, 1.4, 1.4, 1.7, 1.2, 0.97], "at_175_°C_where_the_cycles_give_no_growth": {"left_on_each_nm2": {"CO*": 3.2, "CH*": 0.28, "CNH*": 0.28}, "most_limiting_step": "CO* → CO(g), in the dose and purge of HCHO. Its barrier on the bare face is 1.80 eV. Made ten times faster both ways, it raises the growth a few cycles later from 0.066 to 0.28, the most of 12 tried that pile up no residue. Over the last 20 of 200 more cycles the mean growth is 0.18 with that haste, and 0.064 without."}}, "rev-vdW-DF2, if every adsorbate crowds every other": {"50 to 75 °C": "no growth of Ir", "100 °C": "no growth of Ir, with solid C favoured", "125 to 175 °C": "unlimited growth, with solid C favoured", "200 to 225 °C": "self-limited growth, with solid C favoured", "250 to 650 °C": "unlimited growth, with solid C favoured"}}, "one_simulated_cycle": {"about": "Cycle 16 of rev-vdW-DF2's simulation at 275 °C, on each nm². Only the largest amounts are given.", "doses": [{"dose": "Ir(Me-amd)(CO)2", "gases_given_off_less_taken_up": {"CO(g)": 14, "H2(g)": 8.5, "Ir(Me-amd)(CO)2(g)": -6.9, "CH3NC(CH3)NCH2(g)": 4.0, "CH3CN(g)": 2.9, "HCN(g)": 0.42, "C2H2(g)": 0.16}, "left_after_its_purge": {"CH*": 2.4, "CHCNCH*": 2.3, "C*": 0.59, "CN*": 0.21}}, {"dose": "HCHO", "gases_given_off_less_taken_up": {"HCHO(g)": -49000, "CO(g)": 49000, "H2(g)": 49000, "HCN(g)": 2.1, "C2H4(g)": 1.3, "CH2NH(g)": 0.37, "CH4(g)": 0.035}, "left_after_its_purge": {"CH*": 3.1, "C*": 1.8, "CO*": 0.14}}]}, "simulated_window_up_to_400_°C": {"rev-vdW-DF2": "none", "r²SCAN+rVV10": "none", "optB88-vdW": "none", "RPBE": "none", "agreement": "No functional has one.", "rev-vdW-DF2, if every adsorbate crowds every other": "none", "self-limited growth, without the window's other conditions": {"rev-vdW-DF2": "225 to 300 °C", "r²SCAN+rVV10": "250 to 325 °C", "optB88-vdW": "none", "RPBE": "none"}}}